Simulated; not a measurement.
{"formula": "Y4OsCl4", "space_group": "C2/c", "property": "electric field gradients and quadrupole couplings", "method": {"name": "r²SCAN+rVV10", "program": "dft", "known_error": "These runs use's own PAW data, which differ from the ground state's."}, "notes": ["The gradients are for atoms at rest. Vzz is the tensor's principal value of largest size. A coupling is the size of eQVzz/h, for the isotope's tabulated quadrupole moment Q (Stone, IAEA, INDC(NDS)-0833, 2021). A site's number counts its element's sites in the structure's order.", "Spin–orbit coupling is left out, which can move the gradients at and beside Os. In our tests it moved some heavy elements' by next to nothing, and Bi's in Bi₂Se₃ by over half.", "We haven't compared a gradient at Os with measurement, so the known error doesn't cover it.", "The remaining notes are on the crystal's structure and ground state.", "With spin–orbit coupling a gap in r²SCAN+rVV10 is usually too narrow, so it needn't be nearer the real one than the gap without."], "caution": "The crystal's structure or ground state is in some doubt; see the notes after the results.", "structure": {"cell": {"a": 12.072, "b": 11.901, "c": 6.491, "beta": 90.37}, "sites": [["Y", "8f", 0.0771, 0.1842, 0.4873], ["Y", "8f", 0.1821, 0.0773, 0.0089], ["Os", "4e", 0, 0.9927, 0.25], ["Cl", "8f", 0.1206, 0.3035, 0.1014], ["Cl", "8f", 0.1958, 0.3844, 0.6014]], "relaxed_in": "r²SCAN+rVV10", "starting_structure": "a calculated one from the Open Quantum Materials Database"}, "values": {"sites": {"Y1": {"Vzz_1e21_V_per_m2": 8.52, "asymmetry": 0.36}, "Y2": {"Vzz_1e21_V_per_m2": 7.33, "asymmetry": 0.34}, "Os": {"Vzz_1e21_V_per_m2": 15.3, "asymmetry": 0.13, "Vzz_axis": "along c", "isotope": "189Os", "quadrupole_coupling_size_MHz": 318, "highest_NQR_line_MHz": 160}, "Cl1": {"Vzz_1e21_V_per_m2": 3.54, "asymmetry": 0.48, "isotope": "35Cl", "quadrupole_coupling_size_MHz": 6.99, "highest_NQR_line_MHz": 3.63}, "Cl2": {"Vzz_1e21_V_per_m2": 2.98, "asymmetry": 0.63, "isotope": "35Cl", "quadrupole_coupling_size_MHz": 5.88, "highest_NQR_line_MHz": 3.13}}}, "ground_state": {"method": "r²SCAN+rVV10", "program": "dft", "energy_above_hull_meV_per_atom": 0, "magnetic_order": "none"}, "notes_on_the_results": {"notes": ["By Löwdin's projections in the DFT code, Os's d orbitals hold 6.99 electrons, and dxy + dx²−y² − (dxz + dyz)/2 − dz² is +0.03, with z along the axis of Vzz. These counts move charge from anions to cations, so they compare only between sites with like neighbours, and to about 0.03 electron. A positive imbalance makes Vzz more positive, but uneven p orbitals, which aren't counted, often outweigh it.", "The remaining notes are on the crystal's structure and ground state.", "At its size, the gap in r²SCAN+rVV10 is typically 20 to 40% too narrow, by our tests, and can be under half the real one."]}, "run_times": {"this_property": ["r²SCAN+rVV10 single point with electric field gradients (18 atoms, 90 k-points): 39 s on 4 vCPUs (Intel Xeon).", "r²SCAN+rVV10 single point (18 atoms, 90 k-points): 24 s on 16 vCPUs (Intel Xeon).", "Together these used 9.0 vCPU-minutes."]}}